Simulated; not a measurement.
{"guest": "Sc", "face": "Al₃Ta(110)", "about": "Sc in place of Ta, from the face inwards. That bears on whether it gathers at the face of a growing film of Al3Ta, or is buried in it. The face was cut from the crystal with a = 3.85, c = 8.55 Å, with Al outermost.", "method": "Plane-wave PAW DFT in VASP 6.6.1, with its usual datasets at 450 eV. rev-vdW-DF2 made the structures, from the proposals of the learned potential PET-MAD. RPBE, BEEF-vdW and r²SCAN+rVV10 are single points on those, with all lengths scaled to each one's own lattice. The face is an ideal one, in a small cell with no other defect, and energies are electronic unless they say otherwise. The slab is Al42Ta12, 10.8 Å thick with its lowest 18 atoms held, in a cell of 0.70 nm² by 24.4 Å. Its k-mesh is 3×3 for structures and 4×4 shifted for energies, which are extrapolated from a Gaussian smearing of 0.2 eV, and have a dipole correction. The slab's runs have no spin, and each state was tested for a magnet from one start in rev-vdW-DF2. Against rev-vdW-DF2's, lengths are +0.9% in RPBE, +0.2% in BEEF-vdW, -0.5% in r²SCAN+rVV10. The guest is counted from solid Sc, and the atom that it replaces from solid Ta, which needn't be in equilibrium with this compound.", "search": "One Ta atom was replaced in each of 2 of its planes. At each site, PET-MAD relaxed 32 starts up to 1.5 Å off the site, and DFT the lowest one or two that stayed within 2.4 Å of it and left the other atoms on theirs. Any structure in which whole planes of the film had slid was set aside, even if lower, since these values are for the unfaulted film. The guest may be lower between the atoms, on top of the face, or where a neighbour has filled the site, none of which is sought here, and nor is any barrier.", "known_errors": ["Our check against measurements, mostly quoted ones, had only lone atoms in pure metals, with no halogen and only two on a lattice site. It added the interstitials' zero-point energies. For the deepest H's energy against the enthalpy of solution in the bulk, in 14 cases (H), rev-vdW-DF2 was off by a mean 0.11 eV (24% of their mean size), and by 21% in the changes between them, which met our mark. The first figure is 42% in RPBE, 52% in BEEF-vdW and 23% in r²SCAN+rVV10. For the face's state against the deepest, beside the enthalpy of segregation, in 15 cases (C, S, Si and H), rev-vdW-DF2 was off by a mean 0.29 eV (23% of their mean size), and by 56% in the changes between them, which missed our mark. The first figure is 25% in RPBE, 25% in BEEF-vdW and 30% in r²SCAN+rVV10. Those on a lattice site were off by 0.70 eV (50%) and 0.75 eV (79%), against measurements that we had marked beforehand as weak.", "In random samples, the differences between a case's states and tops moved by a mean 0.01 eV (1% of their mean size) and at most 0.10 eV, in 174 cases, with two more k-points each way in rev-vdW-DF2. Lone atoms' formation energies then moved by a mean 0.01 eV (1% of their mean size) and at most 0.14 eV, in 171 cases. The Bader charges' grid wasn't tested.", "Our DFT code, a second code with its own datasets, differed on the energies between states and tops by a mean 0.02 eV (1% of their mean size) and at most 0.14 eV, in 122 cases, and in r²SCAN+rVV10 by a mean 0.02 eV (1% of their mean size) and at most 0.15 eV, in 122 cases. It didn't repeat the formation energies.", "On lattice sites, a larger slab moved those differences in rev-vdW-DF2 by a mean 0.11 eV (13% of their mean size) and at most 0.53 eV, in 18 cases, and the formation energies by a mean 0.09 eV (5% of their mean size) and at most 0.59 eV, in 20 cases.", "Between the atoms, a larger slab moved those differences in rev-vdW-DF2 by a mean 0.08 eV (4% of their mean size) and at most 0.37 eV, in 9 cases, and the formation energies by a mean 0.05 eV (4% of their mean size) and at most 0.20 eV, in 9 cases.", "With three times the starts, on the same potential, 1 of 119 states and 1 of 15 tops were new or over 0.05 eV lower."], "sites": [{"site_under_the_outermost_atoms_Å": 1.3, "the_guest_lies": "in the site", "formation_energy_eV": {"rev-vdW-DF2": -0.37, "RPBE": -0.21, "BEEF-vdW": -0.27, "r²SCAN+rVV10": -0.15, "range": "0.22 eV, 88% of their mean size", "signs": "agree"}, "energy_over_that_at_4.0_Å_eV": {"rev-vdW-DF2": -0.22, "RPBE": -0.18, "BEEF-vdW": -0.21, "r²SCAN+rVV10": -0.25, "range": "0.07 eV, 33% of their mean size", "signs": "agree"}, "in_rev-vdW-DF2": {"move_off_the_site_Å": 0.18, "height_over_the_clean_face's_outermost_atoms_Å": -1.08, "nearest_neighbours_Å": {"Al": [2.73, 2.73, 2.85, 2.86, 2.86, 2.86, 2.86, 2.97, 2.97, 2.97, 2.97]}, "bader_charge_e": 1.11, "largest_move_of_a_film_atom_Å": 0.11, "it_and_its_neighbours_Å": "Sc 0.00 0.00 -1.08; Al 0.00 2.73 -1.03; Al 0.00 -2.73 -1.03; Al 0.00 0.00 -3.93; Al 2.22 -1.38 0.07; Al -2.22 -1.38 0.07; Al -2.22 1.38 0.07; Al 2.22 1.38 0.07; Al 2.14 1.37 -2.62; Al -2.14 1.37 -2.62; Al -2.14 -1.37 -2.62; Al 2.14 -1.37 -2.62"}}, {"site_under_the_outermost_atoms_Å": 4.0, "the_guest_lies": "in the site", "formation_energy_eV": {"rev-vdW-DF2": -0.15, "RPBE": -0.03, "BEEF-vdW": -0.05, "r²SCAN+rVV10": 0.1, "range": "0.25 eV, of values near zero", "signs": "differ"}, "in_rev-vdW-DF2": {"move_off_the_site_Å": 0.04, "height_over_the_clean_face's_outermost_atoms_Å": -3.93, "nearest_neighbours_Å": {"Al": [2.74, 2.74, 2.78, 2.89, 2.89, 2.89, 2.89, 2.91, 2.91, 2.91, 2.91, 3.0]}, "bader_charge_e": 1.07, "largest_move_of_a_film_atom_Å": 0.12, "it_and_its_neighbours_Å": "Sc 0.00 0.00 -3.93; Al 0.00 -2.74 -3.95; Al 0.00 2.74 -3.95; Al 0.00 0.00 -6.71; Al -2.17 1.38 -2.61; Al -2.17 -1.38 -2.61; Al 2.17 -1.38 -2.61; Al 2.17 1.38 -2.61; Al -2.15 1.37 -5.34; Al 2.15 1.37 -5.34; Al -2.15 -1.37 -5.34; Al 2.15 -1.37 -5.34; Al 0.00 0.00 -0.93"}}], "run_times": ["rev-vdW-DF2 single points on a crystal at several volumes in VASP, 3 runs (1 to 4 atoms): 398 to 444 s each on 16 vCPUs (AMD EPYC).", "RPBE single points on a crystal at several volumes in VASP, 3 runs (1 to 4 atoms): 25 to 73 s each on 16 vCPUs (AMD EPYC).", "BEEF-vdW single points on a crystal at several volumes in VASP, 3 runs (1 to 4 atoms): 386 to 589 s each on 16 vCPUs (AMD EPYC).", "r²SCAN+rVV10 single points on a crystal at several volumes in VASP, 3 runs (1 to 4 atoms): 97 to 232 s each on 16 vCPUs (AMD EPYC).", "a search with the learned potential PET-MAD, 3 runs (54 atoms): 32 to 64 s each on 16 vCPUs (AMD EPYC).", "rev-vdW-DF2 relaxation of a slab in VASP, with the learned potential PET-MAD choosing the steps, 4 runs (54 atoms): 358 to 472 s each on 16 vCPUs (AMD EPYC, Intel Xeon).", "rev-vdW-DF2 single point on a slab in VASP, with Bader's charges by critic2, 3 runs (54 atoms): 345 to 369 s each on 16 vCPUs (AMD EPYC).", "RPBE, BEEF-vdW and r²SCAN+rVV10 single points on a slab in VASP, 3 runs (54 atoms): 1,024 to 1,681 s each on 16 vCPUs (AMD EPYC).", "rev-vdW-DF2 test for spin in VASP, 3 runs (54 atoms): 820 to 4,105 s each on 16 vCPUs (AMD EPYC, Intel Xeon)."]}